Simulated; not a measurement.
{"formula": "SnTe", "space_group": "Pnma", "property": "lattice thermal conductivity", "of": {"temperature_K": 300}, "method": {"name": "the phonons' Boltzmann equation with three-phonon, four-phonon and isotope scattering, and wave-like tunnelling between branches, on forces from r²SCAN+rVV10", "program": "The DFT code, phono3py 4.13 and FourPhonon 1.3, with our own scripts for the force constants", "known_error": "In our test of r²SCAN+rVV10 near 300 K on 14 crystals of layers or chains, and none of molecules, it was typically a factor of 1.4 from the measured value, and mostly too high."}, "notes": ["The conductivity is a mean over directions, for the perfect lattice as it is at 0 K, whether or not that survives to this temperature.", "The force constants were fitted to the forces in 140 randomly displaced supercells, with Born charges found by perturbation theory with r²SCAN.", "Across weak bonds the value is the least sure: in three layered crystals, other random supercells moved it by 11 to 24%, and the ratio of the best direction to the worst by up to 37%.", "The strongest bonds set the cubic forces' share, which says little of a loosely held atom.", "The carriers' medians are weighted by the heat that each mode carries, and that of the free path needn't be the product of the other two. These medians follow whichever modes still carry the heat, so more scattering can raise them.", "The carriers' speed along a direction is only its part that way, and the figures that name no direction are of the mean.", "Branches are counted from the lowest at each wavevector.", "The phonons' mesh has 1,275 wavevectors, and a listed mode's share of the heat is that of all its equivalent wavevectors together. The modes nearest Γ also stand for the longer waves that the mesh misses, so their shares, and those of the lowest frequencies, depend on the mesh. The four-phonon rates are sampled at random, so the lifetime and share of a mode that is scattered mostly that way can be far off.", "Tunnelling between branches is in the conductivity, and is left out of the shares of the heat and of the medians.", "The grains' walls are taken to scatter every phonon. The values by axis within one grain have the bulk crystal's tunnelling.", "Wavevectors q are in the reciprocal axes of the conventional cell.", "The values leave out spin–orbit coupling."], "caution": "The crystal's structure or ground state is in some doubt; see the notes after the results.", "values": {"conductivity_W_per_m_K": 1.4, "conductivity_by_axis_W_per_m_K": {"a": 0.68, "b": 2.1, "c": 1.3}, "isotopically_pure_conductivity_W_per_m_K": 1.4, "conductivity_in_100_nm_grains_W_per_m_K": 1.2, "conductivity_by_axis_within_one_100_nm_grain_W_per_m_K": {"a": 0.54, "b": 1.8, "c": 1.2}, "frequency_below_which_heat_is_carried_in_100_nm_grains_cm-1": {"50%": 38, "90%": 115}, "percent_of_heat_by_the_lowest_three_branches_in_100_nm_grains": 43, "lattice_thermal_diffusivity_mm2_per_s": 1.1, "isochoric_heat_capacity_MJ_per_m3_K": 1.26, "heat_carriers": {"median_free_path_nm": 9.8, "median_speed_km_per_s": 1.2, "median_lifetime_ps": 8.6, "percent_of_heat_capacity_that_carries_half_the_heat": 4.5}, "heat_carriers_along_the_best_direction": {"median_speed_km_per_s": 1.1, "median_lifetime_ps": 8.9, "percent_of_heat_capacity_that_carries_half_the_heat": 2.7}, "heat_carriers_along_the_worst_direction": {"median_speed_km_per_s": 0.95, "median_lifetime_ps": 11, "percent_of_heat_capacity_that_carries_half_the_heat": 0.72}, "frequency_below_which_heat_is_carried_cm-1": {"50%": 35, "90%": 110}, "percent_of_heat_by_frequency_cm-1": {"0 to 20": 22, "20 to 40": 37, "40 to 60": 22, "60 to 80": 6, "80 to 100": 0, "100 to 120": 6, "120 to 140": 6, "over 140": 1}, "percent_of_heat_by_branch": {"1": 19, "2": 16, "3": 14, "4": 7, "5": 8, "6": 5, "7 to 24": 31}, "modes_that_carry_the_most_heat": [{"branch": 3, "at": "q = (0, 1/17, 0)", "equivalent_wavevectors": 2, "frequency_cm-1": 14, "speed_km_per_s": 3.2, "lifetime_ps": 54, "percent_of_heat": 1.7}, {"branch": 4, "at": "q = (1/5, 1/17, 1/15)", "equivalent_wavevectors": 8, "frequency_cm-1": 23, "speed_km_per_s": 2.8, "lifetime_ps": 15, "percent_of_heat": 1.4}, {"branch": 3, "at": "q = (1/5, 1/17, 0)", "equivalent_wavevectors": 4, "frequency_cm-1": 17, "speed_km_per_s": 2.3, "lifetime_ps": 35, "percent_of_heat": 1.3}, {"branch": 3, "at": "q = (0, 1/17, 1/15)", "equivalent_wavevectors": 4, "frequency_cm-1": 22, "speed_km_per_s": 3.2, "lifetime_ps": 16, "percent_of_heat": 1.0}, {"branch": 3, "at": "q = (1/5, 0, 1/15)", "equivalent_wavevectors": 4, "frequency_cm-1": 18, "speed_km_per_s": 2.4, "lifetime_ps": 27, "percent_of_heat": 1.0}, {"branch": 1, "at": "q = (1/5, 1/17, 1/15)", "equivalent_wavevectors": 8, "frequency_cm-1": 9, "speed_km_per_s": 1.3, "lifetime_ps": 42, "percent_of_heat": 0.8}, {"branch": 3, "at": "q = (0, 0, 1/15)", "equivalent_wavevectors": 2, "frequency_cm-1": 11, "speed_km_per_s": 2.3, "lifetime_ps": 42, "percent_of_heat": 0.8}, {"branch": 2, "at": "q = (1/5, 0, 0)", "equivalent_wavevectors": 2, "frequency_cm-1": 8, "speed_km_per_s": 1.4, "lifetime_ps": 85, "percent_of_heat": 0.8}], "heat_capacity_weighted_anharmonic_linewidth_percent_of_frequency": 1.9, "cubic_forces_at_classical_thermal_displacements_percent_of_harmonic": 24, "four_phonon_percent_of_heat_carrying_phonons_scattering": 24, "tunnelling_percent_of_conductivity": 4}, "measured": ["Measured on SnTe (Fm-3m): thermal conductivity 9.1 W/(m K) (300 K).", "Measured on SnTe (Fm-3m): thermal conductivity 3.78 W/(m K) (polycrystal, 323 K, less the electrons' part, laser flash)."], "structure": {"cell": {"a": 12.256, "b": 4.429, "c": 4.748}, "sites": [["Sn", "4c", 0.12, 0.25, 0.0922], ["Te", "4c", 0.358, 0.25, 0.0112]], "relaxed_in": "r²SCAN+rVV10", "starting_structure": "a calculated one from the Open Quantum Materials Database"}, "ground_state": {"method": "r²SCAN+rVV10", "program": "dft", "energy_above_hull_meV_per_atom": 13, "magnetic_order": "none"}, "notes_on_the_results": {"notes": ["The conductivity would be 42% higher without four-phonon scattering, and 4% lower in the relaxation-time approximation.", "Our own correction for the longest sound waves, which phono3py's mesh samples poorly, gives 6% of the conductivity.", "Tunnelling isn't calculated again for the mean values without four-phonon scattering, with one isotope of each element and in grains, but is held at 0.06 W/(m K).", "By the fitted force constants, the lowest optical mode at Γ is 21 cm⁻¹, moving the atoms mostly along b, with 51% of its kinetic energy on Sn and 49% on Te; and the lowest mode of the waves that double the cell, at q = (1/2, 0, 0), is 14 cm⁻¹, moving the atoms mostly along b, with 50% of its kinetic energy on Sn and 50% on Te. Under 40 cm⁻¹ the fit can be off by tens of cm⁻¹, and can hide a weak instability.", "A separate calculation of its harmonic spectrum, by frozen waves, found no imaginary mode at its own wavevectors.", "The remaining notes are on the crystal's structure and ground state.", "The crystal lies 13 meV per atom above another structure of this formula, a measured one (COD 4031692) in space group Fm-3m.", "In r²SCAN+rVV10, a gap as narrow as this crystal's is often half the real one, or less."]}, "run_times": {"this_property": ["Drawing of randomly displaced supercells: 1 s on 4 vCPUs (AMD EPYC).", "r²SCAN+rVV10 single point, 144 runs: from 11 s (24 atoms, 12 k-points) to 45 s (40 atoms, 24 k-points) on 16 vCPUs (AMD EPYC), summing to 55 min.", "r²SCAN DFPT permittivity and Born charges with their ground state (8 atoms, 168 k-points, further k-points of its own for the field's response): 66 s on 16 vCPUs (AMD EPYC).", "phono3py and FourPhonon, phonon Boltzmann transport with three-phonon scattering and randomly sampled four-phonon processes, after a fit of force constants to given forces (8 atoms, 1,275 three-phonon q-points): 5.5 min on 16 vCPUs (AMD EPYC).", "Together these used 16 vCPU-hours."]}}